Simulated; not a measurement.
{"series": "Atoms on a site of Mo, beside N on a site of S, in monolayer MoS₂", "what_changes": "what is put in", "about": "These values are gathered from the members' own records, and the series may have further members that aren't given here. A pair of members is compared in the methods that have both. The methods disagree on it if two put it in opposite orders, each by more than any stated margin, and it's otherwise too close to tell if one is within that margin. Signs are counted likewise. A percentage is null where the mean size is within the margin. Agreement between methods doesn't show that they're right.", "quantities": [{"quantity": "the neutral defect's formation energy, with every element from its own phase, in eV", "methods_and_checks": ["Plane-wave DFT, of single defects or pairs in free-standing monolayers, in cells of 72 to 252 sites at Γ, with no spin–orbit coupling. Each charge's lowest shape and spin was searched for, and charged cells are corrected to a lone defect. HSE06, r²SCAN+rVV10 and rev-vdW-DF2 are relaxed on their own lattices. The screened hybrid, whose exact exchange follows the sheet's screening, is a single point on HSE06's structure. X_Y is X on a site of Y, v a vacancy, ad an adatom and i an interstitial. The levels missed their lab check, by about 15% of the gap against 12 that were measured on substrates, and ordered those no better than chance. HSE06's type of doping was right in 24 of 26 cases. No formation energy was checked against a measurement."], "members": [{"member": "V_Mo–N_S", "note": "Its reservoir is a metal that HSE06 suits poorly.", "HSE06": 2.2, "r²SCAN+rVV10": 1.74, "rev-vdW-DF2": 1.7}, {"member": "Nb_Mo–N_S", "HSE06": 1.53, "r²SCAN+rVV10": 1.09, "rev-vdW-DF2": 1.14}, {"member": "Re_Mo–N_S", "note": "Its reservoir is a metal that HSE06 suits poorly.", "HSE06": 2.76, "r²SCAN+rVV10": 2.55, "rev-vdW-DF2": 2.43}], "agreement": {"margin": 0.1, "all methods": {"on_each_member's_sign": {"agree": 3, "disagree": 0}, "on_each_pair's_order": {"agree": 3, "disagree": 0}}, "r²SCAN+rVV10 against HSE06": {"on_each_member's_sign": {"agree": 3, "disagree": 0}, "on_each_pair's_order": {"agree": 3, "disagree": 0}, "mean_difference": -0.37, "mean_absolute_difference_as_percent_of_the_mean_size": 17.1, "mean_absolute_difference_in_changes_between_members_as_percent_of_their_mean_size": 20.3}, "rev-vdW-DF2 against HSE06": {"on_each_member's_sign": {"agree": 3, "disagree": 0}, "on_each_pair's_order": {"agree": 3, "disagree": 0}, "mean_difference": -0.407, "mean_absolute_difference_as_percent_of_the_mean_size": 18.8, "mean_absolute_difference_in_changes_between_members_as_percent_of_their_mean_size": 13.8}}}, {"quantity": "the (+1/0) level, in eV above the middle of each method's own gap", "methods_and_checks": ["Plane-wave DFT, of single defects or pairs in free-standing monolayers, in cells of 72 to 252 sites at Γ, with no spin–orbit coupling. Each charge's lowest shape and spin was searched for, and charged cells are corrected to a lone defect. HSE06, r²SCAN+rVV10 and rev-vdW-DF2 are relaxed on their own lattices. The screened hybrid, whose exact exchange follows the sheet's screening, is a single point on HSE06's structure. X_Y is X on a site of Y, v a vacancy, ad an adatom and i an interstitial. The levels missed their lab check, by about 15% of the gap against 12 that were measured on substrates, and ordered those no better than chance. HSE06's type of doping was right in 24 of 26 cases. No formation energy was checked against a measurement."], "members": [{"member": "V_Mo–N_S", "note": "HSE06's gap is 2.22 eV.", "HSE06": -1.24, "screened hybrid": -1.22, "r²SCAN+rVV10": -1.17}, {"member": "Nb_Mo–N_S", "note": "HSE06's gap is 2.22 eV. The defect overlaps its images, so this value depends on the cell's size.", "HSE06": -1.32, "screened hybrid": -1.28}, {"member": "Re_Mo–N_S", "note": "HSE06's gap is 2.22 eV.", "HSE06": -0.95, "screened hybrid": -0.93, "r²SCAN+rVV10": -0.89, "rev-vdW-DF2": -0.93}], "agreement": {"margin": 0.1, "all methods": {"on_each_member's_sign": {"agree": 3, "disagree": 0}, "on_each_pair's_order": {"agree": 2, "disagree": 0, "too_close_to_tell": 1}}, "screened hybrid against HSE06": {"on_each_member's_sign": {"agree": 3, "disagree": 0}, "on_each_pair's_order": {"agree": 2, "disagree": 0, "too_close_to_tell": 1}, "mean_difference": 0.0267, "mean_absolute_difference_as_percent_of_the_mean_size": 2.3, "mean_absolute_difference_in_changes_between_members_as_percent_of_their_mean_size": 5.4}, "r²SCAN+rVV10 against HSE06": {"on_each_member's_sign": {"agree": 2, "disagree": 0}, "on_each_pair's_order": {"agree": 1, "disagree": 0}, "mean_difference": 0.065, "mean_absolute_difference_as_percent_of_the_mean_size": 5.9, "mean_absolute_difference_in_changes_between_members_as_percent_of_their_mean_size": 3.4}}}, {"quantity": "the (0/-1) level, in eV above the middle of each method's own gap", "methods_and_checks": ["Plane-wave DFT, of single defects or pairs in free-standing monolayers, in cells of 72 to 252 sites at Γ, with no spin–orbit coupling. Each charge's lowest shape and spin was searched for, and charged cells are corrected to a lone defect. HSE06, r²SCAN+rVV10 and rev-vdW-DF2 are relaxed on their own lattices. The screened hybrid, whose exact exchange follows the sheet's screening, is a single point on HSE06's structure. X_Y is X on a site of Y, v a vacancy, ad an adatom and i an interstitial. The levels missed their lab check, by about 15% of the gap against 12 that were measured on substrates, and ordered those no better than chance. HSE06's type of doping was right in 24 of 26 cases. No formation energy was checked against a measurement."], "members": [{"member": "V_Mo–N_S", "note": "HSE06's gap is 2.22 eV.", "HSE06": -0.05, "screened hybrid": -0.01, "r²SCAN+rVV10": 0.05, "rev-vdW-DF2": 0.07}, {"member": "Nb_Mo–N_S", "note": "HSE06's gap is 2.22 eV.", "HSE06": -0.11, "screened hybrid": -0.08, "r²SCAN+rVV10": 0.0, "rev-vdW-DF2": 0.02}, {"member": "Re_Mo–N_S", "note": "HSE06's gap is 2.22 eV. The defect overlaps its images, so this value depends on the cell's size.", "HSE06": 1.25, "screened hybrid": 1.26}], "agreement": {"margin": 0.1, "all methods": {"on_each_member's_sign": {"agree": 1, "disagree": 0, "too_close_to_tell": 2}, "on_each_pair's_order": {"agree": 2, "disagree": 0, "too_close_to_tell": 1}}, "screened hybrid against HSE06": {"on_each_member's_sign": {"agree": 1, "disagree": 0, "too_close_to_tell": 2}, "on_each_pair's_order": {"agree": 2, "disagree": 0, "too_close_to_tell": 1}, "mean_difference": 0.0267, "mean_absolute_difference_as_percent_of_the_mean_size": 5.7, "mean_absolute_difference_in_changes_between_members_as_percent_of_their_mean_size": 2.2}, "r²SCAN+rVV10 against HSE06": {"on_each_member's_sign": {"agree": 0, "disagree": 0, "too_close_to_tell": 2}, "on_each_pair's_order": {"agree": 0, "disagree": 0, "too_close_to_tell": 1}, "mean_difference": 0.105, "mean_absolute_difference_as_percent_of_the_mean_size": null, "mean_absolute_difference_in_changes_between_members_as_percent_of_their_mean_size": null}, "rev-vdW-DF2 against HSE06": {"on_each_member's_sign": {"agree": 0, "disagree": 0, "too_close_to_tell": 2}, "on_each_pair's_order": {"agree": 0, "disagree": 0, "too_close_to_tell": 1}, "mean_difference": 0.125, "mean_absolute_difference_as_percent_of_the_mean_size": null, "mean_absolute_difference_in_changes_between_members_as_percent_of_their_mean_size": null}}}]}